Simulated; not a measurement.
{"step": "Ir(CH2CHCHCH2)(Cp)* → Ir(CH2CHCHCH2)* + (Cp)*", "covered_by": "CO*, 14 in the cell, or 7.7 a nm²", "abbreviations": {"Cp": "cyclopentadienyl, C5H5"}, "face": "Ir(211)", "about": "Part of a network of reactions for the thermal atomic layer deposition of Ir on itself. The slab was cut from the crystal at rev-vdW-DF2's lattice (a = 3.859 Å), and is 8.5 Å thick, with its lowest 50% of atoms held. It has (111) terraces three atoms wide, between (100) steps. In rev-vdW-DF2's tests of this slab with Cl, CO and an adatom, a finer k-mesh than the energies' moved an energy of adsorption by up to 0.008 eV (0.4%), a wider cell (where the site was the same) by 0.009 eV (0.5%), and more held layers by 0.02 eV (1.2%), where the percentages are of those energies' mean size.", "method": "Plane-wave PAW DFT in our DFT code. rev-vdW-DF2 made the structures and vibrations, from starts that learned potentials proposed, and r²SCAN+rVV10, optB88-vdW and RPBE are single points on those structures. optB88-vdW is close kin to rev-vdW-DF2, so their agreement shows little. RPBE has no dispersion, so it binds large fragments too weakly, to the slab and to each other. A star marks what is adsorbed. Energies are electronic, with no zero-point energy unless they say so. PET-MAD ran with D3 dispersion. The slab is Ir120, with its lowest 60 atoms held, in a cell of 1.82 nm² by 25 Å, with a dipole correction. Its k-mesh is 2×2 shifted for structures and 2×2 shifted for energies, which are extrapolated from a Gaussian smearing of 0.2 eV. Each energy had a search for lower electronic states. rev-vdW-DF2's also tested for a magnet, and the other methods have spin only where it found one. In a bond or a structure the slab's atoms are marked (s) and the layer's (l), and z is from the slab's highest atom under the layer alone. Atoms count as bonded within 1.22 times the sum of their covalent radii plus 0.1 Å, and hollows of different stacking aren't told apart. Wavenumbers are with the slab held still, so by the reduced mass the stretch of a bond to one of its atoms is too low, by up to about half where that atom is much the lighter. The layer is held still too, so the stretch of a heavy atom's bond to one of its light atoms can be several times too low. The layer's copies are spectators, and whatever the equation names is added to them. Every structure has that same count, which stay whole on the slab but are arranged anew, and its energy is taken against the layer alone, as its own search arranged it, which needn't be the lowest way. What is added can squeeze the spectators into the rest of a small cell, which can cost more than on a wide face at this coverage. Only a metal atom that is added, bare or in a complex, may bond to spectators, and not if one of its ligands is their like. Any other bond to one counts as another species, and so as another step. Whether such a layer would form, or last at a process's temperature, isn't tested here. Each reactant and product is at its lowest found, in a cell of its own with the whole layer. But Ir(CH2CHCHCH2)(Cp)* was sought by landing the free molecule, so a lower form may lie behind a barrier. A path may pass through such a form, and the values still count from the given one.", "the_layer_alone_in_rev-vdW-DF2": {"copies_by_their_bonds": {"C to 1 Ir": 14}}, "search": "The learned potential PET-MAD began 64 scans, tried tops in 256 further arrangements of the spectators, and refined the lowest. A further search put DFT's top on the clean face among the spectators. DFT tried only the lowest few paths, and a lower one may exist. Moves between sites, of the spectators too, are taken to be faster than the step.", "known_errors": ["Against 15 barriers of small molecules on Ru, Rh, Ir and NiAl, derived from measurements (three are those of functionals that match molecular beams, one of them RPBE), the mean absolute error was 0.41 eV (46% of the mean size) in rev-vdW-DF2, 0.50 (55%) in r²SCAN+rVV10, 0.35 (39%) in optB88-vdW and 0.16 (18%) in RPBE. On average rev-vdW-DF2 put the 7 from the gas 0.56 eV (77%) too low, the 5 splittings on the surface 0.29 eV (31%) too low and the 3 recombinations 0.28 eV (22%) too high. In rev-vdW-DF2, 29 differences between them of over 0.2 eV (0.87 on average) were 58% off, and 86% had the right sign. So rev-vdW-DF2 missed our pass mark (0.2 eV and 25%, with differences under 50% off and 85% right in sign). RPBE met it. Trends between faces are barely tested. No measured case had a halogen, a precursor or a large ligand, or was on Mo or a silicide.", "In all 26 whole reactions that were checked against tabulated enthalpies (of metal halides, carbonyls and RuO₄), all four methods put the way from the gaseous precursor to the film too far uphill, by a mean 1.6 to 1.9 eV a molecule (47% to 57% of the mean size). Their spread doesn't show this error, and how it's shared among the steps is unknown.", "That check is of clean faces. Among spectators only two values were checked, water's binding among O on Ru and CO's barrier to burning among O on Rh (with 0.44 of a layer, against the measured 0.5), and the mean absolute error was 0.18 eV (20% of the mean size) in rev-vdW-DF2, 0.33 (37%) in r²SCAN+rVV10, 0.18 (21%) in optB88-vdW and 0.27 (30%) in RPBE. These are too few for a pass.", "A lower arrangement may exist. A fragment that is no step's reactant has seldom had such a start.", "Of 161 random states and tops on covered faces, a search twice as long from another seed found one lower by over 0.1 eV for 29 (18%), by 1.12 eV at most, and only a higher one for 25. It found one for 1 of the 2 that had none.", "In 14 random cases with no spin in the narrower cells, VASP's r²SCAN+rVV10 gave the saddles' heights over their two ends within 0.008 eV of this program's on average (1.0% of their mean size), and 0.04 eV at worst."], "outcome": "The top is a saddle that was converged on DFT's forces, with a negative curvature along its mode. DFT relaxations from its two sides gave the structures before and after it. Those could stop at 0.05 eV/Å, so either may be a shelf and no true minimum. It's the highest point of a path of several stages, not all of which DFT followed. The reactants are still whole on both sides of this saddle, so it only changes how they're bound. ", "top_above_the_reactants_eV": {"covered": {"rev-vdW-DF2": 2.07, "r²SCAN+rVV10": 2.06, "optB88-vdW": 2.13, "RPBE": 3.0, "range": "0.94 eV, 41% of their mean size (0.07 eV without RPBE)"}, "clean": {"rev-vdW-DF2": 0.04, "r²SCAN+rVV10": 0.05, "optB88-vdW": 0.02, "RPBE": 0.05}}, "top_above_the_free_molecule_eV": {"covered": {"rev-vdW-DF2": -0.8, "r²SCAN+rVV10": -1.39, "optB88-vdW": -0.82, "RPBE": 3.55, "range": "4.94 eV, 301% of their mean size (0.59 eV without RPBE)", "signs": "differ, but only by RPBE's"}, "clean": {"rev-vdW-DF2": -4.42, "r²SCAN+rVV10": -5.06, "optB88-vdW": -4.27, "RPBE": -1.79}}, "rise_of_the_top_from_the_clean_face_eV": {"rev-vdW-DF2": 3.62, "r²SCAN+rVV10": 3.67, "optB88-vdW": 3.45, "RPBE": 5.34, "range": "1.89 eV, 47% of their mean size (0.22 eV without RPBE)", "signs": "agree"}, "entrance": "PET-MAD pressed the molecule through the layer onto the slab and lifted it off in several ways, and DFT relaxed only the highest point of the lowest one or two, with the height of its centre held and springs that keep its bonds from stretching far, which can raise it. A point whose layer then moved by over 0.8 Å is passed over, so the easiest way in may be lower. It lay 5.5 Å from the slab, and at 0.13 eV against the free molecule in rev-vdW-DF2. It was still 1.8 Å above the layer there, so that energy probably comes from bending the molecule or rearranging the layer, which weren't told apart. It may be a real cost of getting ready to bind, or may be the search's. The layer moved by up to 0.3 Å in that relaxation, so a point further in may lie higher.", "rates": {"about": "By transition-state theory, at kT/h over the highest in free energy of the top and the two sides, with no tunnelling, diffusion or count of equivalent paths. Where two fragments meet, a constant is per site, and is to be multiplied by both coverages. The adsorbate's atoms vibrate harmonically on a rigid slab, with imaginary modes and those under 50 cm⁻¹ raised to that, which understates the entropy of what is loosely bound. They leave out the layer's own vibrations and the entropy of its arrangements. The products apart have no energy here, so no rise to them is counted.", "°C": [200, 300, 400], "forward": {"rev-vdW-DF2_zero_point_change_to_the_top_eV": -0.15, "rev-vdW-DF2_prefactor_over_the_top_at_300_°C_per_s": "1.5e+12", "log10_rate_constant_per_s": {"rev-vdW-DF2": [-8.3, -4.7, -2.1], "r²SCAN+rVV10": [-8.2, -4.6, -2.1], "optB88-vdW": [-8.9, -5.2, -2.6], "RPBE": [-18.2, -12.8, -9.1], "range": [10.0, 8.2, 7.0], "range_without_RPBE": [0.7, 0.6, 0.5]}}, "from_the_gas": {"about": "Of an ideal gas that is trapped at every collision, and then either leaves or takes this step, on 15 sites a nm². It assumes a free way to where the path begins, which may be a ready hole in the layer, so the real chance may be orders of magnitude lower.", "collisions_per_site_and_s_at_10_Pa": [4600.0, 4200.0, 3800.0], "log10_chance_per_collision_if_the_way_in_is_free": {"rev-vdW-DF2": [0.0, -0.1, -0.6], "r²SCAN+rVV10": [0.0, 0.0, 0.0], "optB88-vdW": [0.0, -0.1, -0.5], "RPBE": [-44.4, -37.8, -33.1], "range": [44.4, 37.8, 33.1], "range_without_RPBE": [0.0, 0.1, 0.6]}}}, "in_rev-vdW-DF2": {"apart": {"Ir(CH2CHCHCH2)(Cp)*": "Ir to 3 Ir; C to 1 Ir (×2)"}, "along_the_path": {"before": {"eV_against_the_top_on_the_structures_mesh": -0.01, "parting_Ir1–C12_Å": 2.12, "bonded": "Ir to 3 Ir; C to 1 Ir (×4)"}, "top": {"eV_against_the_top_on_the_structures_mesh": 0.0, "parting_Ir1–C12_Å": 2.14, "bonded": "Ir to 3 Ir; C to 1 Ir (×4)"}, "after": {"eV_against_the_top_on_the_structures_mesh": -0.22, "parting_Ir1–C12_Å": 2.3, "bonded": "Ir to 3 Ir; C to 1 Ir (×4)"}}, "at_the_top": {"bonds_to_the_slab_Å": {"Ir1–Ir(s)": [2.58, 2.66, 2.84], "C2–Ir(s)": [2.1], "C9–Ir(s)": [2.09], "C16–Ir(s)": [2.23], "C18–Ir(s)": [2.09]}, "own_bonds_Å": {"Ir1–C5": 2.29, "C2–C5": 1.48, "Ir1–C7": 2.23, "C5–C7": 1.42, "C7–C9": 1.49, "Ir1–C12": 2.14, "C12–C14": 1.42, "C14–C16": 1.47, "C16–C18": 1.51, "Ir1–C20": 2.26, "C12–C20": 1.43, "C18–C20": 1.49}, "bader_charge_e": 0.16, "bader_charges_e": {"Ir1": 0.31, "C2": -0.14, "C5": -0.07, "C7": -0.06, "C9": -0.13, "C12": -0.09, "C14": -0.04, "C16": -0.12, "C18": -0.11, "C20": -0.06}, "work_function_eV": {"the_layer_alone": 6.36, "with_it": 5.55}, "wavenumbers_cm-1": "68i 64 93 133 145 174 207 216 219 243 298 314 359 398 407 421 498 531 542 597 602 697 748 762 765 784 840 854 869 886 897 928 937 952 970 992 1027 1043 1082 1091 1101 1140 1187 1201 1212 1283 1327 1355 1361 1372 1372 1428 2701 2873 2929 2964 2982 3029 3042 3068 3090 3141 3215", "to_the_nearest_spectators_Å": ["H15–O(l) 2.08", "H17–O(l) 2.47", "H4–C(l) 2.51"], "structure_Å": "Ir1 0.00 0.00 1.18; C2 -1.59 -2.98 1.64; H3 -2.52 -3.23 2.23; H4 -0.90 -3.82 1.72; C5 -1.01 -1.77 2.25; H6 -0.21 -2.00 2.96; C7 -1.74 -0.57 2.45; H8 -1.57 -0.01 3.37; C9 -3.14 -0.44 1.97; H10 -3.75 -1.25 2.42; H11 -3.58 0.52 2.29; C12 0.81 0.60 3.07; H13 0.21 0.30 3.93; C14 0.92 1.93 2.57; H15 0.21 2.70 2.84; C16 2.25 2.17 1.99; H17 2.82 2.95 2.54; C18 2.88 0.80 1.94; H19 3.88 0.70 2.40; C20 1.86 -0.15 2.45; H21 2.10 -1.18 2.73; Ir(s) -1.21 -0.31 -1.37; Ir(s) 0.71 1.45 -0.83; Ir(s) 1.23 -1.21 -0.84; Ir(s) -2.78 -3.35 -0.05; Ir(s) -3.42 -0.73 -0.08; Ir(s) 2.56 3.14 0.01; Ir(s) 3.13 0.56 -0.12; O(l) -0.32 4.63 2.28; O(l) 3.02 5.40 2.83; C(l) 1.55 -3.65 1.17"}}, "notes": ["On the clean face, the reactants are still whole on both sides of the saddle, so it only changes how they're bound.", "The two faces' tops are bound in unlike ways, so their difference includes a change of path.", "In RPBE the reactant lies above the free molecule at this structure, so barriers and rates from that state mean little there."], "run_times": ["a search for a fragment's layers with the learned potential PET-MAD (196 atoms): 5,091 s on 16 vCPUs (AMD EPYC).", "anneals by molecular dynamics, and relaxations with a learned potential, and not DFT (148 atoms): 40 s on one shared H100.", "relaxations with a learned potential, and not DFT (148 atoms): 1 s on one shared H100.", "rev-vdW-DF2 relaxation of a slab in our DFT code, 4 runs (148 atoms): 504 to 1,521 s each on 16 vCPUs (AMD EPYC, Intel Xeon).", "rev-vdW-DF2 single point on a slab in our DFT code, with a search for lower electronic states, 3 runs (148 to 169 atoms): 111 to 861 s each on 16 vCPUs (AMD EPYC, Intel Xeon).", "a search for a fragment's poses with the learned potential PET-MAD (141 atoms): 1,799 s on 16 vCPUs (AMD EPYC).", "a search for a step's saddles with the learned potential PET-MAD, 3 runs (141 to 169 atoms): 2,592 to 9,725 s each on 16 vCPUs (AMD EPYC, Intel Xeon).", "a search for a fragment's poses among spectators with the learned potential PET-MAD (169 atoms): 2,028 s on 16 vCPUs (Intel Xeon).", "rev-vdW-DF2 search for a saddle and its ends in our DFT code, with the learned potential PET-MAD choosing the steps (169 atoms): 13,191 s on 16 vCPUs (Intel Xeon).", "r²SCAN+rVV10 single point on a slab in our DFT code, with a search for lower electronic states, 2 runs (148 to 169 atoms): 434 to 878 s each on 16 vCPUs (Intel Xeon).", "optB88-vdW single point on a slab in our DFT code, with a search for lower electronic states, 2 runs (148 to 169 atoms): 99 to 171 s each on 16 vCPUs (AMD EPYC, Intel Xeon).", "RPBE single point on a slab in our DFT code, with a search for lower electronic states, 2 runs (148 to 169 atoms): 126 to 148 s each on 16 vCPUs (Intel Xeon).", "rev-vdW-DF2 force constants of an adsorbate by finite differences in our DFT code, 4 runs (169 atoms): 1,778 to 2,215 s each on 16 vCPUs (Intel Xeon)."]}